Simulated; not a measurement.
{"formula": "YHfAl4", "space_group": "F-43m", "property": "relaxed structure and formation energy", "method": {"name": "r²SCAN", "program": "dft", "known_error": "On alloys and other crystals with few anions or none in our tests, it missed measured formation enthalpies by 0.05 eV per atom and volumes by 1.5% on average. Its competing phases and elements may have used any of our builds. Put on one zero, their energies agreed within 0.13 meV per atom in nine of ten, but about one magnetic run in fifty ended in another state."}, "notes": ["A learned potential took the relaxation's first steps, and DFT finished it. No distortion of lower symmetry was looked for, except any that an order of spins or orbitals brings, so the crystal may be unstable against one.", "The values with spin–orbit coupling rest on a further run, with no atom moved. All the others leave it out.", "The hull is built from a list of measured and predicted phases of these elements, in the same method. Most of those were relaxed by a learned potential and then loosely by DFT, which in a few left the potential's cell as it was.", "In our tests the cohesive energies of 22 transition metals missed by 0.4 eV per atom on average, and a compound carries its elements' errors in proportion.", "The states at the Fermi level are averaged over about 0.1 eV.", "The formation energy is relative to hcp Y (ferromagnetic in r²SCAN, unlike the real metal; the moments lower that metal by about 40 meV per Y atom), hcp Hf and fcc Al.", "Our list of phases has no other structure of this formula, so none was compared."], "structure": {"cell": {"a": 7.64}, "sites": [["Y", "4a", 0, 0, 0], ["Hf", "4c", 0.25, 0.25, 0.25], ["Al", "16e", 0.6246, 0.6246, 0.6246]], "relaxed_in": "r²SCAN", "before_relaxation": {"source": "a calculated one from the Alexandria database", "space_group": "F-43m", "cell": {"a": 7.666}, "sites": [["Y", "4a", 0, 0, 0], ["Hf", "4c", 0.25, 0.25, 0.25], ["Al", "16e", 0.6246, 0.6246, 0.6246]]}}, "values": {"formation_energy_eV_per_atom": -0.503, "energy_above_hull_meV_per_atom": 43, "cohesive_energy_eV_per_atom": 4.64, "band_gap_eV": 0.0, "states_at_fermi_level_per_eV_per_atom": 0.27, "unenhanced_sommerfeld_coefficient_mJ_per_K2_per_mol_of_atoms": 0.63, "density_g_per_cm3": 5.59, "volume_Å3_per_atom": 18.58, "magnetic_order": "none", "formation_energy_with_spin_orbit_eV_per_atom": -0.503, "band_gap_with_spin_orbit_eV": 0.0, "states_at_fermi_level_with_spin_orbit_per_eV_per_atom": 0.27, "dimensions_of_bonding": 3, "is_polar": false, "nearest_neighbours_Å": {"Al–Al": 2.69, "Hf–Al": 3.17, "Y–Al": 3.17}, "neighbours": {"Y": "12 Al at 3.17 Å and 4 Hf at 3.31 Å", "Hf": "12 Al at 3.17 Å and 4 Y at 3.31 Å", "Al": "6 Al (3 at 2.69 and 3 at 2.71 Å), 3 Hf at 3.17 Å and 3 Y at 3.17 Å [icosahedron]"}, "lowest_mixture_of_other_formulas": [{"formula": "HfAl2", "space_group": "P6_3/mmc", "share_of_atoms": 0.5, "formation_energy_eV_per_atom": -0.512, "structure_is_from": "the Materials Project"}, {"formula": "YAl2", "space_group": "Fd-3m", "share_of_atoms": 0.5, "formation_energy_eV_per_atom": -0.581, "structure_is_from": "the Materials Project"}], "energy_above_that_mixture_meV_per_atom": 43}, "notes_on_the_results": {"notes": ["No lower state came from starting with parallel or opposed spins."]}, "run_times": {"relaxation_and_ground_state": ["The learned potential PET-MAD, first guess at the structure, which DFT may not use (6 atoms): 12 s on 4 vCPUs (AMD EPYC).", "r²SCAN single point, 9 runs: from 5 s (6 atoms, 7×7×7 k-mesh, light settings) to 20 s (12 atoms, 216 k-points, spin-polarised, light settings) on 4 vCPUs (AMD EPYC), summing to 72 s.", "r²SCAN single point (12 atoms, 256 k-points, spin-polarised, light settings): 12 s on 16 vCPUs (AMD EPYC).", "r²SCAN relaxation (6 atoms, 7×7×7 k-mesh, 5 steps): 9 s on 4 vCPUs (AMD EPYC).", "r²SCAN single point with band energies (6 atoms, 432 k-points, bands at 72 k-points): 7 s on 4 vCPUs (AMD EPYC).", "r²SCAN single point with density of states (6 atoms, 6×6×6 k-mesh, 12×12×12 k-mesh for the density of states): 8 s on 4 vCPUs (AMD EPYC).", "r²SCAN+SOC single point with density of states (6 atoms, 6×6×6 k-mesh, 12×12×12 k-mesh for the density of states): 10 s on 16 vCPUs (AMD EPYC).", "Together these used 13 vCPU-minutes."]}}